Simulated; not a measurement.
{"formula": "Hf5Mn4Pd", "space_group": "P4/mmm", "property": "relaxed structure and formation energy", "method": {"name": "r²SCAN", "program": "dft", "known_error": "On magnetic metals in our tests, it missed measured formation enthalpies by 0.08 eV per atom and volumes by 2% on average. Its competing phases and elements may have used any of our builds. Put on one zero, their energies agreed within 0.13 meV per atom in nine of ten, but about one magnetic run in fifty ended in another state."}, "notes": ["A learned potential took the relaxation's first steps, and DFT finished it. No distortion of lower symmetry was looked for, except any that an order of spins or orbitals brings, so the crystal may be unstable against one.", "The values with spin–orbit coupling rest on a further run, with no atom moved and the spins started along c. All the others leave it out.", "The hull is built from a list of measured and predicted phases of these elements, in the same method. Most of those were relaxed by a learned potential and then loosely by DFT, which in a few left the potential's cell as it was.", "In our tests the cohesive energies of 22 transition metals missed by 0.4 eV per atom on average, and a compound carries its elements' errors in proportion.", "The states at the Fermi level are averaged over about 0.1 eV.", "A label such as Hf1 counts that element's sites, in the structure's order.", "The formation energy is relative to hcp Hf, antiferromagnetic δ-Mn (lower in r²SCAN than its usual form) and fcc Pd (ferromagnetic in r²SCAN, unlike the real metal; the moments lower that metal by about 10 meV per Pd atom).", "Our list of phases has no other structure of this formula, so none was compared.", "r²SCAN can give a metal moments that are too large, or that the real one lacks, and can choose the wrong order.", "r²SCAN's large moments on Mn made several metals' volumes over 5% too large in our tests."], "caution": "Some of these results are doubtful; see the notes after them.", "structure": {"cell": {"a": 3.193, "c": 16.712}, "sites": [["Hf", "1a", 0, 0, 0], ["Hf", "2g", 0, 0, 0.2138], ["Hf", "2g", 0, 0, 0.3953], ["Mn", "2h", 0.5, 0.5, 0.1091], ["Mn", "2h", 0.5, 0.5, 0.3081], ["Pd", "1d", 0.5, 0.5, 0.5]], "relaxed_in": "r²SCAN", "before_relaxation": {"source": "a calculated one from the Alexandria database", "space_group": "P4/mmm", "cell": {"a": 3.19, "c": 16.03}, "sites": [["Hf", "1a", 0, 0, 0], ["Hf", "2g", 0, 0, 0.1974], ["Hf", "2g", 0, 0, 0.3888], ["Mn", "2h", 0.5, 0.5, 0.0975], ["Mn", "2h", 0.5, 0.5, 0.2987], ["Pd", "1d", 0.5, 0.5, 0.5]]}}, "values": {"formation_energy_eV_per_atom": -0.166, "energy_above_hull_meV_per_atom": 103, "cohesive_energy_eV_per_atom": 5.05, "band_gap_eV": 0.0, "states_at_fermi_level_per_eV_per_atom": 0.58, "unenhanced_sommerfeld_coefficient_mJ_per_K2_per_mol_of_atoms": 1.37, "density_g_per_cm3": 11.88, "volume_Å3_per_atom": 17.03, "magnetic_order": "antiferromagnetic", "kind_of_order_is_decided_in_this_method": false, "net_moment_μB_per_formula_unit": 0.0, "formation_energy_with_spin_orbit_eV_per_atom": -0.175, "band_gap_with_spin_orbit_eV": 0.0, "states_at_fermi_level_with_spin_orbit_per_eV_per_atom": 0.6, "dimensions_of_bonding": 3, "is_polar": false, "nearest_neighbours_Å": {"Hf–Mn": 2.69, "Hf–Pd": 2.86}, "neighbours": {"Hf1": "8 Mn at 2.90 Å and 6 Hf (4 at 3.19 and 2 at 3.57 Å)", "Hf2": "8 Mn (4 at 2.75 and 4 at 2.86 Å) and 6 Hf (1 at 3.03, 4 at 3.19 and 1 at 3.57 Å)", "Hf3": "4 Mn at 2.69 Å, 4 Pd at 2.86 Å and 6 Hf (1 at 3.03, 4 at 3.19 and 1 at 3.50 Å)", "Mn1": "8 Hf (4 at 2.86 and 4 at 2.90 Å) and 4 Mn at 3.19 Å", "Mn2": "8 Hf (4 at 2.69 and 4 at 2.75 Å), 4 Mn at 3.19 Å and 1 Pd at 3.21 Å", "Pd": "8 Hf at 2.86 Å, 4 Pd at 3.19 Å and 2 Mn at 3.21 Å"}, "lowest_mixture_of_other_formulas": [{"formula": "HfMn2", "space_group": "P6_3/mmc", "share_of_atoms": 0.6, "formation_energy_eV_per_atom": -0.192, "structure_is_from": "the Materials Project"}, {"formula": "Hf2Pd", "space_group": "I4/mmm", "share_of_atoms": 0.3, "formation_energy_eV_per_atom": -0.514, "structure_is_from": "the Materials Project"}, {"formula": "Hf", "share_of_atoms": 0.1}], "energy_above_that_mixture_meV_per_atom": 103}, "notes_on_the_results": {"notes": ["The magnetic order is undecided, since the lowest states are too close to rank with confidence."]}, "run_times": {"relaxation_and_ground_state": ["The learned potential PET-OMat, first guess at the structure, which DFT may not use (10 atoms): 8 s on 4 vCPUs (Intel Xeon).", "r²SCAN single point, 4 runs (10 atoms, spin-polarised): from 78 s (256 k-points, light settings) to 5.4 min (50 k-points) on 4 vCPUs (Intel Xeon), summing to 9.6 min.", "r²SCAN relaxation, 6 runs (spin-polarised): from 18 s (10 atoms, 256 k-points, 6 steps) to 4.0 min (40 atoms, 128 k-points, 7 steps) on 16 vCPUs, summing to 11 min.", "r²SCAN single point, 13 runs (spin-polarised): from 15 s (10 atoms, 162 k-points, light settings) to 1.8 min (10 atoms, 484 k-points) on 4 vCPUs (Intel Xeon), summing to 12 min.", "r²SCAN single point, 24 runs (spin-polarised): from 13 s (20 atoms, 128 k-points, light settings) to 4.5 min (40 atoms, 128 k-points) on 16 vCPUs, summing to 16 min.", "r²SCAN single point with band energies (20 atoms, 256 k-points, bands at 113 k-points, spin-polarised): 51 s on 16 vCPUs (AMD EPYC).", "r²SCAN single point with density of states (20 atoms, 81 k-points, 648-point k-mesh for the density of states, spin-polarised): 37 s on 16 vCPUs (Intel Xeon).", "r²SCAN+SOC single point with density of states (20 atoms, 81 k-points, 648-point k-mesh for the density of states): 4.2 min on 16 vCPUs (Intel Xeon).", "Together these used 10 vCPU-hours."]}}